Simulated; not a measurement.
{"formula": "RbMn(SeO4)2", "space_group": "P-1", "property": "relaxed structure and formation energy", "method": {"name": "r²SCAN", "program": "dft", "known_error": "On oxides and halides in our tests, it missed measured formation enthalpies by 0.07 eV per atom and volumes by 1% on average. Its competing phases and elements may have used any of our builds. Put on one zero, their energies agreed within 0.13 meV per atom in nine of ten, but about one magnetic run in fifty ended in another state."}, "notes": ["The hull is built from a list of measured and predicted phases of these elements, in the same method. Most of those were relaxed by a learned potential and then loosely by DFT, which in a few left the potential's cell as it was.", "In our tests the cohesive energies of 22 transition metals missed by 0.4 eV per atom on average, and a compound carries its elements' errors in proportion.", "A label such as O1 counts that element's sites, in the structure's order.", "Our list of phases has no other structure of this formula, so none was compared.", "Its gap is called direct or indirect in the zone of the magnetic cell, which is twice as large as the crystal's primitive cell and folds its bands.", "r²SCAN can choose the wrong magnetic order, or give one to a crystal that really has none."], "caution": "Some of these results are doubtful; see the notes after them.", "structure": {"cell": {"a": 4.854, "b": 5.043, "c": 8.322, "alpha": 82.46, "beta": 84.94, "gamma": 67.78}, "sites": [["Rb", "1a", 0, 0, 0], ["Mn", "1b", 0, 0, 0.5], ["Se", "2i", 0.386, 0.3731, 0.3059], ["O", "2i", 0.2424, 0.7792, 0.6785], ["O", "2i", 0.2353, 0.2335, 0.4655], ["O", "2i", 0.2858, 0.7175, 0.3228], ["O", "2i", 0.3139, 0.3173, 0.1305]], "relaxed_in": "r²SCAN", "before_relaxation": {"source": "a calculated one from the Open Quantum Materials Database", "space_group": "P-1", "cell": {"a": 4.799, "b": 4.946, "c": 7.908, "alpha": 82.09, "beta": 84.3, "gamma": 69.18}, "sites": [["Rb", "1a", 0, 0, 0], ["Mn", "1b", 0, 0, 0.5], ["Se", "2i", 0.3914, 0.3827, 0.2953], ["O", "2i", 0.2313, 0.7618, 0.6908], ["O", "2i", 0.2428, 0.2418, 0.4733], ["O", "2i", 0.2906, 0.737, 0.3091], ["O", "2i", 0.3183, 0.3183, 0.1101]]}}, "values": {"formation_energy_eV_per_atom": -1.227, "energy_above_hull_meV_per_atom": 29, "cohesive_energy_eV_per_atom": 3.87, "band_gap_eV": 1.25, "gap_is_direct": false, "least_direct_gap_eV": 1.27, "density_g_per_cm3": 3.79, "volume_Å3_per_atom": 15.57, "magnetic_order": "antiferromagnetic", "kind_of_order_is_decided_in_this_method": true, "net_moment_μB_per_formula_unit": 0.0, "dimensions_of_bonding": 3, "is_polar": false, "nearest_neighbours_Å": {"Se–O": 1.61, "Mn–O": 1.91, "Rb–O": 2.94}, "neighbours": {"Rb": "10 O at 2.94 to 3.27 Å", "Mn": "6 O (2 at 1.91, 2 at 1.93 and 2 at 2.20 Å) [MnO₆ octahedron, uneven bonds, angles 87 to 93°]", "Se": "4 O at 1.61 to 1.68 Å [SeO₄ tetrahedron, angles 107 to 116°]", "O1": "1 Se at 1.68 Å, 1 Mn at 1.93 Å (Se–O–Mn 132°) and 1 Rb at 3.00 Å", "O2": "1 Se at 1.66 Å and 1 Mn at 1.91 Å (Se–O–Mn 136°)", "O3": "1 Se at 1.64 Å, 1 Mn at 2.20 Å (Se–O–Mn 133°) and 1 Rb at 3.05 Å", "O4": "1 Se at 1.61 Å and 3 Rb (1 at 2.94, 1 at 3.26 and 1 at 3.27 Å)"}, "lowest_mixture_of_other_formulas": [{"formula": "Rb2Se2O7", "space_group": "C2/c", "share_of_atoms": 0.458, "formation_energy_eV_per_atom": -1.21, "structure_is_from": "the Materials Project"}, {"formula": "Mn(SeO3)2", "space_group": "P2_1/c", "share_of_atoms": 0.375, "formation_energy_eV_per_atom": -1.199, "structure_is_from": "the Materials Project"}, {"formula": "MnO2", "space_group": "P4_2/mnm", "share_of_atoms": 0.125, "formation_energy_eV_per_atom": -2.008, "structure_is_from": "the Materials Project"}, {"formula": "O2", "space_group": "C2/m", "share_of_atoms": 0.042, "formation_energy_eV_per_atom": -0.028, "structure_is_from": "the Materials Project"}], "energy_above_that_mixture_meV_per_atom": 29}, "notes_on_the_results": {"notes": ["DFT reaches this structure both by itself and after a learned potential has taken the relaxation's first steps. No distortion of lower symmetry was looked for, except any that an order of spins or orbitals brings, so the crystal may be unstable against one.", "Through its 6 O, Mn shares corners with 6 Se. Through its 4 O, Se shares corners with 3 Mn. That count leaves out Rb.", "The formation energy is relative to bcc Rb, antiferromagnetic δ-Mn (lower in r²SCAN than its usual form), trigonal Se and O₂ molecules.", "The relaxed crystal is itself among the listed phases, one from OQMD.", "Without a U, the gap in r²SCAN of a compound with moments on an open d shell can be several times too narrow."]}, "run_times": {"relaxation_and_ground_state": ["The learned potential PET-OMat, first guess at the structure, which DFT may not use (12 atoms): 17 s on 4 vCPUs (Intel Xeon).", "r²SCAN single point, 3 runs (12 atoms, spin-polarised): from 14 s (32 k-points, light settings) to 28 s (60 k-points) on 4 vCPUs (Intel Xeon), summing to 61 s.", "r²SCAN single point, 10 runs (spin-polarised): from 5 s (24 atoms, 16 k-points, light settings) to 34 s (24 atoms, 112 k-points) on 16 vCPUs (Intel Xeon), summing to 2.2 min.", "r²SCAN relaxation, 2 runs (12 atoms, spin-polarised): 15 s (40 k-points, 6 steps) and 27 s (60 k-points, 9 steps) on 16 vCPUs (Intel Xeon).", "r²SCAN single point with band energies, 3 runs (24 atoms, 112 k-points, spin-polarised): from 46 s (bands at 113 k-points) to 57 s (bands at 30 k-points) on 16 vCPUs (Intel Xeon), summing to 2.5 min.", "Together these used 91 vCPU-minutes."]}}